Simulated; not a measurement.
{"material": "VNi₃ on AlGaN₂(0001)", "family": "contacts to nitride semiconductors", "design": {"semiconductor": "AlGaN2", "face": "(0001)", "contact": "VNi3"}, "name": "VNi₃ on AlGaN₂(0001)", "semiconductor": "AlGaN2", "semiconductor_face": "(0001)", "contact": "VNi3", "contact_structure": "relaxed from COD 1537762", "contact_space_group": "I4/mmm", "spin": "none, so any magnetic order is left out", "terminating_element": null, "segregated_element": null, "method": "Periodic cells of alternating semiconductor and contact, each with two interfaces and its own orientation of the contact, which takes the strain. The learned potential PET-MAD chose each cell's endings and arrangement. Our DFT code then relaxed all but the semiconductor's middle in r²SCAN (PAW, 480 eV). A barrier joins r²SCAN's Fermi level to the bulk's HSE06 band edges through the electrostatic potential in that middle, with spin–orbit coupling in the valence edge. It is the named face's, and the interface energy is the mean of that face's and the opposite one's. The interface energy is against the bulk semiconductor and the strained contact, whose strain energy is the learned potential's, at the chemical potentials given, which are in the middle of any range that is left free, and against the pure element for any added atoms. That with no reservoir has each cell at the potentials that favour it least, of those that the two crystals allow with the difference between the two mixed elements held as given. A relaxation has settled once its forces are under 0.12 eV/Å and the next step promises under 0.03 eV, or once they are under 0.35 eV/Å and two steps have gained under 0.03 eV.", "check_against_measurements": {"summary": "This method failed its comparison with measurements on such contacts. Against published electron barriers of 13 contacts on GaN and AlN, it was 1.16 eV off (root mean square), though studies of n-type and p-type layers differ by more than that among themselves. Within one study, the difference between two contacts was 1.00 eV off, which is worse than the 0.42 eV of predicting none. AlGaN₂, BN, most compounds and interface energies are unchecked. That comparison came before the search was made to favour stoichiometric faces, and a rerun of most of its cases was still worse than predicting none. The calculated gaps of GaN and AlN are 3.15 and 5.61 eV, against a measured 3.43 (Liu et al., MRS Proceedings) and 6.02 (Physical Review B 82, 075208, 2010). So these values are this method's, and aren't known to be a real contact's.", "properties": {}}, "notes": ["across this face the ordered alloy is a stack of pure planes, and each face is tried with only three of its four endings, so which parent compound's layer the contact meets, and a surplus of up to a plane, needn't be a preference", "on this polar face the barrier is rough, as the potential's slope in the semiconductor's middle is followed in a straight line to the face", "every interface is clean and at 0 K; the search lets the outer 3 to 4 Å of each crystal mix, which for a reactive metal can take up most or all of the contact, as that may be only 11 Å thick", "the search is short and can miss the lowest arrangement, and the barriers have no image lowering or band bending", "the k-mesh is shifted to leave out the zone's centre, so states at a band's very edge aren't sampled; a negative barrier means that the Fermi level lies in the band, and its size is rough", "VASP supplied the band edges' small steps from the k-mesh to the true extrema, and the spin–orbit shift", "the two mixed elements' chemical potentials differ as the energies of formation of AlN and GaN do, or as nearly as the contact allows", "in choosing the cells, any more or less N than a stoichiometric face has was priced at whichever end of the semiconductor's range of chemical potentials favours it least", "AlGaN₂ is an ordered crystal, which stands for the alloy with equal parts", "the search could add or remove outer atoms, so the element that meets the contact needn't be the one that usually ends this face"], "electron_barrier_eV": 2.17, "hole_barrier_eV": 2.01, "hse06_band_gap_eV": 4.18, "interface_energy_J_per_m2": 2.22, "interface_energy_with_no_reservoir_J_per_m2": 2.28, "values_are": "means over the cells", "cells_without_a_result": 0, "barrier_standard_error_eV": 0.14, "barrier_standard_error_is": "from the 0.27 eV by which such a contact's cells usually scatter", "chemical_potentials_against_the_elements_eV": {"Al": -2.6, "Ga": -0.65, "N": -0.65, "V": -0.45, "Ni": -0.15}, "cells": [{"contact_face": "(110)", "contact_strains_percent": [1.5, -4.0], "area_angstrom2": 68.5, "formula": "Al32Ga41N73Ni59V20", "electron_barrier_eV": 2.27, "hole_barrier_eV": 1.91, "interface_energy_J_per_m2": 2.28, "rough_electron_barrier_at_the_opposite_face_eV": 1.61, "k_mesh": [4, 4, 1], "largest_force_eV_per_angstrom": 0.119, "relaxation_settled": true, "thickest_mixed_layer_angstrom": 0.9, "contact_atoms": 79, "contact_atoms_over_3.6_angstrom_from_the_semiconductors": 48, "structure_from_the_learned_potential": {"lattice_angstrom": [[-1.573, 8.172, 0.0], [-7.864, -2.724, 0.0], [-2.251, -2.123, 36.463]], "species": ["Ni", "Ni", "V", "V", "Ni", "Ni", "V", "V", "Ni", "Ni", "Ni", "Ni", "Ni", "Ni", "Ni", "Ni", "N", "V", "V", "Ni", "Ni", "V", "Ga", "V", "Ni", "N", "N", "N", "N", "N", "N", "N", "N", "Ga", "Ga", "Ga", "Ga", "Ga", "Ga", "Ga", "Ga", "N", "N", "N", "N", "N", "N", "N", "N", "Al", "Al", "Al", "Al", "Al", "Al", "Al", "Al", "N", "N", "N", "N", "N", "N", "N", "N", "Ga", "Ga", "Ga", "Ga", "Ga", "Ga", "Ga", "Ga", "N", "N", "N", "N", "N", "N", "N", "N", "Al", "Al", "Al", "Al", "Al", "Al", "Al", "Al", "N", "N", "N", "N", "N", "N", "N", "N", "Ga", "Ga", "Ga", "Ga", "Ga", "Ga", "Ga", "Ga", "N", "N", "N", "N", "N", "N", "N", "N", "Al", "Al", "Al", "Al", "Al", "Al", "Al", "Al", "N", "N", "N", "N", "N", "N", "N", "N", "Ga", "Ga", "Ga", "Ga", "Ga", "Ga", "Ga", "Ga", "N", "N", "N", "N", "N", "N", "N", "N", "Al", "Al", "Al", "Al", "Al", "Al", "Al", "Al", "N", "N", "N", "N", "N", "N", "N", "N", "Ga", "Ga", "Ga", "Ga", "Ga", "Ga", "Ga", "Ga", "Ni", "Ni", "Ni", "Ni", "Ni", "Ni", "Ni", "Ni", "Ni", "Ni", "Ni", "Ni", "V", "V", "V", "V", "Ni", "Ni", "Ni", "Ni", "Ni", "Ni", "Ni", "Ni", "Ni", "Ni", "Ni", "Ni", "V", "V", "V", "V", "Ni", "Ni", "Ni", "Ni", "Ni", "Ni", "Ni", "Ni", "Ni", "Ni", "Ni", "Ni", "V", "V", "V", "V", "Ni", "Ni", "Ni", "Ni", "Ni", "Ni", "Ni", "Ni"], "cartesian_positions_angstrom": [[-5.918, 0.575, -15.161], [-6.362, 4.611, -15.16], [-8.175, 2.792, -15.158], [-4.028, 2.293, -15.13], [-2.161, 3.844, -15.084], [-1.468, -0.214, -15.074], [-7.589, -1.246, -15.037], [-4.728, 6.314, -14.921], [-2.28, 6.015, -14.096], [-3.921, 0.346, -14.017], [-8.314, 4.83, -13.905], [-5.47, -1.42, -13.857], [-7.924, 0.764, -13.813], [-1.89, 1.678, -13.795], [-4.21, 4.206, -13.787], [-6.237, 2.652, -13.752], [-4.667, 5.972, -12.944], [-5.966, 0.456, -12.558], [-6.203, 5.009, -12.502], [-8.384, 2.86, -12.407], [-4.28, 2.138, -12.4], [-0.4, -0.178, -12.367], [-1.934, 3.436, -12.325], [-2.752, -0.415, -12.32], [-3.003, 5.613, -12.049], [-6.263, 0.02, -10.69], [-6.303, 5.379, -10.616], [-4.688, 2.681, -10.562], [-0.014, 0.028, -10.522], [-7.888, 2.718, -10.517], [-3.123, -0.036, -10.503], [-1.597, 2.791, -10.472], [-3.148, 5.439, -10.207], [-7.866, -0.842, -9.945], [-4.735, -0.948, -9.929], [-6.29, 1.854, -9.916], [-7.88, 4.511, -9.878], [-3.132, 1.821, -9.847], [-4.718, 4.466, -9.842], [-3.133, 7.266, -9.737], [-1.532, 4.561, -9.722], [-4.725, -0.92, -7.97], [-7.853, -0.897, -7.967], [-6.29, 1.811, -7.939], [-7.87, 4.544, -7.923], [-3.143, 1.808, -7.893], [-4.742, 4.522, -7.885], [-3.142, 7.286, -7.828], [-1.557, 4.538, -7.8], [-6.292, 0.002, -7.349], [-3.155, 5.44, -7.298], [-6.299, 5.444, -7.324], [-4.724, 2.711, -7.313], [-7.85, -2.702, -7.312], [-1.564, 2.712, -7.304], [-3.162, 0.002, -7.308], [-7.848, 2.728, -7.296], [-6.291, 0.0, -5.457], [-7.852, 2.731, -5.418], [-3.16, -0.002, -5.429], [-4.72, 2.72, -5.429], [-6.296, 5.454, -5.44], [0.006, 0.008, -5.431], [-1.568, 2.712, -5.422], [-3.153, 5.448, -5.416], [-7.857, -0.905, -4.75], [-1.572, 4.54, -4.759], [-4.726, -0.908, -4.753], [-6.288, 1.812, -4.752], [-7.862, 4.545, -4.749], [-3.147, 7.268, -4.758], [-3.147, 1.814, -4.751], [-4.724, 4.539, -4.754], [-7.864, -0.908, -2.798], [-1.573, 4.54, -2.798], [-4.718, -0.908, -2.798], [-6.291, 1.816, -2.798], [-7.864, 4.54, -2.798], [-3.145, 7.264, -2.798], [-3.145, 1.816, -2.798], [-4.718, 4.54, -2.798], [-6.291, 0.0, -2.226], [-7.864, 2.724, -2.226], [-3.145, 0.0, -2.226], [-4.718, 2.724, -2.226], [-6.291, 5.448, -2.226], [0.0, 0.0, -2.226], [-1.573, 2.724, -2.226], [-3.145, 5.448, -2.226], [-6.291, 0.0, -0.334], [-7.864, 2.724, -0.334], [-3.145, 0.0, -0.334], [-4.718, 2.724, -0.334], [-6.291, 5.448, -0.334], [0.0, 0.0, -0.334], [-1.573, 2.724, -0.334], [-3.145, 5.448, -0.334], [-7.864, -0.908, 0.334], [-1.573, 4.54, 0.334], [-4.718, -0.908, 0.334], [-6.291, 1.816, 0.334], [-7.864, 4.54, 0.334], [-3.145, 7.264, 0.334], [-3.145, 1.816, 0.334], [-4.718, 4.54, 0.334], [-7.864, -0.908, 2.3], [-1.573, 4.54, 2.3], [-4.718, -0.908, 2.3], [-6.291, 1.816, 2.3], [-7.864, 4.54, 2.3], [-3.145, 7.264, 2.3], [-3.145, 1.816, 2.3], [-4.718, 4.54, 2.3], [-6.291, 0.0, 2.872], [-7.864, 2.724, 2.872], [-3.145, 0.0, 2.872], [-4.718, 2.724, 2.872], [-6.291, 5.448, 2.872], [0.0, 0.0, 2.872], [-1.573, 2.724, 2.872], [-3.145, 5.448, 2.872], [-6.292, 0.001, 4.768], [-7.867, 2.726, 4.768], [-3.143, -0.002, 4.768], [-4.717, 2.726, 4.772], [-6.29, 5.446, 4.771], [-0.003, 0.0, 4.767], [-1.574, 2.728, 4.767], [-3.145, 5.449, 4.768], [-7.867, -0.908, 5.424], [-1.575, 4.542, 5.432], [-4.717, -0.907, 5.424], [-6.294, 1.819, 5.424], [-7.867, 4.543, 5.427], [-3.144, 7.261, 5.434], [-3.142, 1.814, 5.426], [-4.713, 4.543, 5.432], [-7.869, -0.907, 7.385], [-6.294, 1.822, 7.391], [-4.717, -0.909, 7.391], [-7.87, 4.547, 7.394], [-3.137, 1.806, 7.394], [-1.574, 4.545, 7.403], [-3.141, 7.256, 7.406], [-4.704, 4.544, 7.409], [-6.298, -0.002, 7.942], [-4.709, 2.717, 7.941], [-6.292, 5.445, 7.947], [-7.869, 2.734, 7.962], [-1.57, 2.729, 7.964], [-3.14, -0.011, 7.963], [-0.006, 0.009, 7.97], [-3.131, 5.452, 7.995], [-6.309, -0.004, 9.83], [-4.7, 2.702, 9.838], [-6.289, 5.428, 9.845], [-7.87, 2.754, 9.863], [-1.583, 2.743, 9.862], [-0.021, 0.034, 9.872], [-3.14, -0.035, 9.871], [-3.118, 5.45, 9.934], [-6.294, 1.807, 10.486], [-4.718, 4.525, 10.514], [-4.76, -0.926, 10.519], [-3.148, 1.799, 10.537], [-7.862, 4.564, 10.571], [-7.872, -0.889, 10.604], [-1.519, 4.53, 10.64], [-3.133, 7.296, 10.638], [-3.123, 5.525, 12.495], [-7.389, 6.196, 12.617], [-9.196, 4.501, 12.628], [-4.004, -0.268, 12.697], [-8.364, 0.429, 12.686], [-2.273, 1.43, 12.727], [-4.908, 3.834, 12.763], [-6.609, 2.134, 12.778], [-2.694, 3.487, 13.758], [-6.193, 0.068, 13.781], [-3.446, 7.549, 13.791], [-7.067, 4.176, 13.816], [-8.836, 2.49, 13.826], [-5.261, 5.861, 13.845], [-7.942, -1.631, 13.84], [-4.444, 1.766, 13.877], [-3.098, 5.512, 15.07], [-8.384, 0.423, 15.108], [-4.04, -0.268, 15.144], [-5.826, -1.961, 15.136], [-2.271, 1.43, 15.139], [-9.184, 4.509, 15.134], [-4.873, 3.813, 15.161], [-6.634, 2.125, 15.177], [-8.799, 2.465, 16.345], [-5.24, 5.864, 16.361], [-7.988, -1.618, 16.35], [-4.453, 1.773, 16.367], [-1.898, -0.616, 16.327], [-6.222, 0.083, 16.311], [-2.69, 3.476, 16.287], [-7.02, 4.168, 16.353], [-3.085, 5.518, 17.586], [-5.831, -1.96, 17.608], [-2.287, 1.424, 17.593], [-6.624, 2.132, 17.623], [-9.18, 4.509, 17.619], [-4.057, -0.268, 17.623], [-8.386, 0.425, 17.583], [-4.85, 3.815, 17.613], [-7.023, 4.181, 18.877], [-1.898, -0.632, 18.872], [-6.219, 0.091, 18.835], [-2.677, 3.479, 18.814], [-7.999, -1.625, 18.839], [-4.45, 1.768, 18.894], [-8.785, 2.489, 18.855], [-5.246, 5.854, 18.88], [-9.188, 4.529, 20.126], [-4.08, -0.299, 20.109], [-8.364, 0.446, 20.028], [-4.829, 3.817, 20.048], [-5.877, -1.952, 20.09], [-2.328, 1.403, 20.053], [-6.567, 2.163, 20.105], [-3.055, 5.499, 20.122]]}, "structure_relaxed_in_r2scan": {"lattice_angstrom": [[-1.573, 8.172, 0.0], [-7.864, -2.724, 0.0], [-2.237, -2.141, 36.481]], "species": ["Ni", "Ni", "V", "V", "Ni", "Ni", "V", "V", "Ni", "Ni", "Ni", "Ni", "Ni", "Ni", "Ni", "Ni", "N", "V", "V", "Ni", "Ni", "V", "Ga", "V", "Ni", "N", "N", "N", "N", "N", "N", "N", "N", "Ga", "Ga", "Ga", "Ga", "Ga", "Ga", "Ga", "Ga", "N", "N", "N", "N", "N", "N", "N", "N", "Al", "Al", "Al", "Al", "Al", "Al", "Al", "Al", "N", "N", "N", "N", "N", "N", "N", "N", "Ga", "Ga", "Ga", "Ga", "Ga", "Ga", "Ga", "Ga", "N", "N", "N", "N", "N", "N", "N", "N", "Al", "Al", "Al", "Al", "Al", "Al", "Al", "Al", "N", "N", "N", "N", "N", "N", "N", "N", "Ga", "Ga", "Ga", "Ga", "Ga", "Ga", "Ga", "Ga", "N", "N", "N", "N", "N", "N", "N", "N", "Al", "Al", "Al", "Al", "Al", "Al", "Al", "Al", "N", "N", "N", "N", "N", "N", "N", "N", "Ga", "Ga", "Ga", "Ga", "Ga", "Ga", "Ga", "Ga", "N", "N", "N", "N", "N", "N", "N", "N", "Al", "Al", "Al", "Al", "Al", "Al", "Al", "Al", "N", "N", "N", "N", "N", "N", "N", "N", "Ga", "Ga", "Ga", "Ga", "Ga", "Ga", "Ga", "Ga", "Ni", "Ni", "Ni", "Ni", "Ni", "Ni", "Ni", "Ni", "Ni", "Ni", "Ni", "Ni", "V", "V", "V", "V", "Ni", "Ni", "Ni", "Ni", "Ni", "Ni", "Ni", "Ni", "Ni", "Ni", "Ni", "Ni", "V", "V", "V", "V", "Ni", "Ni", "Ni", "Ni", "Ni", "Ni", "Ni", "Ni", "Ni", "Ni", "Ni", "Ni", "V", "V", "V", "V", "Ni", "Ni", "Ni", "Ni", "Ni", "Ni", "Ni", "Ni"], "cartesian_positions_angstrom": [[-5.917, 0.589, -15.172], [-6.394, 4.625, -15.19], [-8.198, 2.808, -15.146], [-4.042, 2.287, -15.12], [-2.168, 3.881, -15.07], [-1.488, -0.174, -15.116], [-7.602, -1.215, -15.032], [-4.747, 6.33, -14.938], [-2.311, 6.088, -14.087], [-3.92, 0.339, -13.976], [-8.35, 4.866, -13.891], [-5.464, -1.418, -13.868], [-7.914, 0.776, -13.819], [-1.9, 1.688, -13.789], [-4.237, 4.233, -13.832], [-6.243, 2.671, -13.796], [-4.676, 5.906, -12.92], [-5.951, 0.471, -12.556], [-6.276, 5.009, -12.521], [-8.36, 2.862, -12.424], [-4.304, 2.188, -12.424], [-0.423, -0.116, -12.36], [-1.868, 3.401, -12.29], [-2.733, -0.492, -12.341], [-2.964, 5.585, -12.069], [-6.254, 0.028, -10.686], [-6.3, 5.375, -10.613], [-4.681, 2.672, -10.541], [-0.015, 0.035, -10.519], [-7.893, 2.717, -10.5], [-3.106, -0.048, -10.521], [-1.586, 2.781, -10.428], [-3.139, 5.43, -10.215], [-7.849, -0.837, -9.934], [-4.726, -0.95, -9.946], [-6.289, 1.858, -9.916], [-7.882, 4.511, -9.883], [-3.131, 1.802, -9.854], [-4.713, 4.463, -9.851], [-3.126, 7.254, -9.744], [-1.532, 4.557, -9.71], [-4.72, -0.92, -7.966], [-7.845, -0.902, -7.949], [-6.29, 1.809, -7.928], [-7.867, 4.544, -7.914], [-3.14, 1.801, -7.889], [-4.739, 4.521, -7.881], [-3.139, 7.282, -7.824], [-1.555, 4.536, -7.785], [-6.285, 0.001, -7.344], [-3.154, 5.437, -7.296], [-6.296, 5.444, -7.325], [-4.72, 2.708, -7.317], [-7.848, -2.706, -7.308], [-1.561, 2.708, -7.305], [-3.158, -0.002, -7.307], [-7.845, 2.726, -7.294], [-6.287, -0.002, -5.448], [-7.85, 2.73, -5.411], [-3.156, -0.006, -5.423], [-4.716, 2.718, -5.427], [-6.293, 5.453, -5.435], [0.007, 0.005, -5.423], [-1.566, 2.71, -5.418], [-3.151, 5.445, -5.41], [-7.855, -0.907, -4.751], [-1.569, 4.536, -4.761], [-4.723, -0.91, -4.753], [-6.284, 1.811, -4.754], [-7.86, 4.543, -4.75], [-3.145, 7.265, -4.758], [-3.145, 1.812, -4.754], [-4.723, 4.537, -4.756], [-7.864, -0.908, -2.798], [-1.573, 4.54, -2.798], [-4.718, -0.908, -2.798], [-6.291, 1.816, -2.798], [-7.864, 4.54, -2.798], [-3.145, 7.264, -2.798], [-3.145, 1.816, -2.798], [-4.718, 4.54, -2.798], [-6.291, 0.0, -2.226], [-7.864, 2.724, -2.226], [-3.145, 0.0, -2.226], [-4.718, 2.724, -2.226], [-6.291, 5.448, -2.226], [0.0, 0.0, -2.226], [-1.573, 2.724, -2.226], [-3.145, 5.448, -2.226], [-6.291, 0.0, -0.334], [-7.864, 2.724, -0.334], [-3.145, 0.0, -0.334], [-4.718, 2.724, -0.334], [-6.291, 5.448, -0.334], [0.0, 0.0, -0.334], [-1.573, 2.724, -0.334], [-3.145, 5.448, -0.334], [-7.864, -0.908, 0.334], [-1.573, 4.54, 0.334], [-4.718, -0.908, 0.334], [-6.291, 1.816, 0.334], [-7.864, 4.54, 0.334], [-3.145, 7.264, 0.334], [-3.145, 1.816, 0.334], [-4.718, 4.54, 0.334], [-7.864, -0.908, 2.3], [-1.573, 4.54, 2.3], [-4.718, -0.908, 2.3], [-6.291, 1.816, 2.3], [-7.864, 4.54, 2.3], [-3.145, 7.264, 2.3], [-3.145, 1.816, 2.3], [-4.718, 4.54, 2.3], [-6.291, 0.0, 2.872], [-7.864, 2.724, 2.872], [-3.145, 0.0, 2.872], [-4.718, 2.724, 2.872], [-6.291, 5.448, 2.872], [0.0, 0.0, 2.872], [-1.573, 2.724, 2.872], [-3.145, 5.448, 2.872], [-6.291, -0.0, 4.764], [-7.864, 2.724, 4.764], [-3.142, -0.002, 4.765], [-4.715, 2.722, 4.768], [-6.289, 5.445, 4.767], [-0.002, -0.002, 4.762], [-1.573, 2.724, 4.763], [-3.143, 5.447, 4.764], [-7.866, -0.91, 5.424], [-1.572, 4.538, 5.43], [-4.717, -0.908, 5.423], [-6.292, 1.817, 5.426], [-7.867, 4.54, 5.425], [-3.144, 7.26, 5.431], [-3.14, 1.812, 5.43], [-4.712, 4.54, 5.428], [-7.869, -0.91, 7.381], [-6.292, 1.818, 7.39], [-4.718, -0.91, 7.384], [-7.871, 4.543, 7.386], [-3.133, 1.805, 7.395], [-1.569, 4.539, 7.393], [-3.142, 7.255, 7.395], [-4.705, 4.538, 7.396], [-6.3, -0.006, 7.949], [-4.707, 2.715, 7.95], [-6.292, 5.442, 7.94], [-7.868, 2.73, 7.969], [-1.564, 2.728, 7.978], [-3.141, -0.014, 7.967], [-0.006, 0.005, 7.972], [-3.129, 5.446, 7.981], [-6.309, -0.01, 9.831], [-4.693, 2.701, 9.841], [-6.282, 5.424, 9.827], [-7.866, 2.749, 9.862], [-1.569, 2.743, 9.875], [-0.018, 0.026, 9.868], [-3.139, -0.038, 9.87], [-3.11, 5.447, 9.895], [-6.287, 1.804, 10.494], [-4.705, 4.536, 10.506], [-4.76, -0.938, 10.511], [-3.14, 1.8, 10.55], [-7.856, 4.56, 10.569], [-7.864, -0.904, 10.635], [-1.524, 4.543, 10.661], [-3.129, 7.272, 10.623], [-3.119, 5.521, 12.532], [-7.41, 6.2, 12.606], [-9.193, 4.498, 12.628], [-4.004, -0.275, 12.691], [-8.385, 0.44, 12.678], [-2.308, 1.441, 12.744], [-4.918, 3.848, 12.749], [-6.602, 2.137, 12.788], [-2.717, 3.495, 13.762], [-6.188, 0.071, 13.774], [-3.447, 7.55, 13.772], [-7.07, 4.184, 13.8], [-8.833, 2.493, 13.834], [-5.264, 5.865, 13.852], [-7.958, -1.624, 13.842], [-4.449, 1.777, 13.898], [-3.093, 5.519, 15.099], [-8.388, 0.424, 15.107], [-4.047, -0.259, 15.148], [-5.841, -1.952, 15.146], [-2.275, 1.438, 15.149], [-9.19, 4.515, 15.154], [-4.876, 3.817, 15.168], [-6.64, 2.125, 15.181], [-8.804, 2.467, 16.358], [-5.251, 5.87, 16.37], [-7.989, -1.618, 16.36], [-4.459, 1.776, 16.382], [-1.904, -0.609, 16.331], [-6.227, 0.086, 16.334], [-2.694, 3.482, 16.31], [-7.026, 4.171, 16.361], [-3.093, 5.522, 17.602], [-5.837, -1.957, 17.618], [-2.287, 1.432, 17.599], [-6.632, 2.136, 17.63], [-9.19, 4.512, 17.625], [-4.063, -0.265, 17.631], [-8.388, 0.427, 17.587], [-4.858, 3.823, 17.62], [-7.034, 4.177, 18.893], [-1.912, -0.627, 18.881], [-6.222, 0.094, 18.85], [-2.676, 3.481, 18.832], [-8.006, -1.629, 18.851], [-4.454, 1.775, 18.904], [-8.791, 2.495, 18.863], [-5.253, 5.859, 18.901], [-9.202, 4.533, 20.134], [-4.091, -0.28, 20.124], [-8.363, 0.449, 20.038], [-4.839, 3.818, 20.058], [-5.882, -1.946, 20.114], [-2.327, 1.413, 20.058], [-6.564, 2.151, 20.123], [-3.066, 5.503, 20.142]]}}, {"contact_face": "(103)", "contact_strains_percent": [4.1, -0.7], "area_angstrom2": 68.5, "formula": "Al32Ga40N72Ni55V18", "electron_barrier_eV": 1.98, "hole_barrier_eV": 2.21, "interface_energy_J_per_m2": 2.5, "rough_electron_barrier_at_the_opposite_face_eV": 1.54, "k_mesh": [4, 4, 1], "largest_force_eV_per_angstrom": 0.078, "relaxation_settled": true, "thickest_mixed_layer_angstrom": 0.0, "contact_atoms": 73, "contact_atoms_over_3.6_angstrom_from_the_semiconductors": 45, "structure_from_the_learned_potential": {"lattice_angstrom": [[-1.573, 8.172, 0.0], [-7.864, -2.724, 0.0], [-1.601, -0.822, 35.339]], "species": ["Ni", "Ni", "Ni", "Ni", "Ni", "Ni", "V", "V", "V", "Ni", "Ni", "Ni", "Ni", "Ni", "Ni", "Ni", "Ni", "Ni", "V", "V", "V", "N", "N", "N", "N", "N", "N", "N", "N", "Ga", "Ga", "Ga", "Ga", "Ga", "Ga", "Ga", "Ga", "N", "N", "N", "N", "N", "N", "N", "N", "Al", "Al", "Al", "Al", "Al", "Al", "Al", "Al", "N", "N", "N", "N", "N", "N", "N", "N", "Ga", "Ga", "Ga", "Ga", "Ga", "Ga", "Ga", "Ga", "N", "N", "N", "N", "N", "N", "N", "N", "Al", "Al", "Al", "Al", "Al", "Al", "Al", "Al", "N", "N", "N", "N", "N", "N", "N", "N", "Ga", "Ga", "Ga", "Ga", "Ga", "Ga", "Ga", "Ga", "N", "N", "N", "N", "N", "N", "N", "N", "Al", "Al", "Al", "Al", "Al", "Al", "Al", "Al", "N", "N", "N", "N", "N", "N", "N", "N", "Ga", "Ga", "Ga", "Ga", "Ga", "Ga", "Ga", "Ga", "N", "N", "N", "N", "N", "N", "N", "N", "Al", "Al", "Al", "Al", "Al", "Al", "Al", "Al", "N", "N", "N", "N", "N", "N", "N", "Ga", "N", "Ga", "Ga", "Ga", "Ga", "Ga", "Ga", "Ga", "Ni", "Ni", "Ni", "Ni", "Ni", "Ni", "Ni", "Ni", "Ni", "Ni", "V", "V", "V", "Ni", "Ni", "Ni", "Ni", "Ni", "Ni", "Ni", "Ni", "Ni", "V", "V", "V", "Ni", "Ni", "Ni", "Ni", "Ni", "Ni", "Ni", "Ni", "Ni", "V", "V", "V", "Ni", "Ni", "Ni", "Ni", "Ni", "Ni", "Ni", "Ni", "Ni", "V", "V", "V", "Ni", "Ni", "Ni"], "cartesian_positions_angstrom": [[-2.053, 2.341, -14.88], [-6.835, -2.194, -14.845], [-5.265, 4.089, -14.631], [-5.522, -0.062, -14.534], [-8.723, 1.775, -14.449], [-4.04, 6.285, -14.286], [-1.27, 0.253, -13.87], [-7.585, 3.907, -13.863], [-4.179, 1.901, -13.838], [-7.835, -0.354, -13.549], [-3.069, 4.129, -13.442], [-6.394, 6.021, -13.403], [-6.605, 1.704, -13.218], [-1.932, 6.188, -12.961], [-3.386, -0.19, -12.55], [-2.091, 2.128, -12.478], [-8.814, 5.68, -12.459], [-5.12, 3.343, -12.288], [-5.93, -0.317, -12.222], [-4.421, 5.543, -12.029], [-8.572, 1.562, -12.041], [-1.553, 2.821, -10.652], [-3.141, 0.0, -10.608], [-9.36, 5.459, -10.602], [-4.791, 2.759, -10.474], [-6.155, 5.435, -10.559], [-7.974, 2.608, -10.495], [-3.249, 5.476, -10.496], [-6.229, -0.04, -10.418], [-3.184, 1.832, -9.99], [-7.799, 4.514, -10.005], [-3.097, 7.34, -9.946], [-7.892, -0.919, -9.911], [-6.317, 1.81, -9.856], [-4.616, -0.965, -9.796], [-1.724, 4.567, -9.714], [-4.762, 4.475, -9.656], [-3.142, 1.817, -7.973], [-7.844, 4.534, -7.973], [-3.134, 7.274, -7.953], [-7.878, -0.902, -7.945], [-6.296, 1.812, -7.9], [-4.702, -0.915, -7.876], [-1.606, 4.544, -7.837], [-4.714, 4.534, -7.778], [-9.419, 5.445, -7.362], [-6.3, -0.005, -7.331], [-3.125, 0.012, -7.333], [-7.856, 2.738, -7.321], [-1.586, 2.702, -7.314], [-4.709, 2.69, -7.292], [-6.314, 5.443, -7.282], [-3.156, 5.487, -7.26], [-6.295, -0.003, -5.445], [-7.865, 2.728, -5.439], [-3.14, 0.005, -5.446], [-4.716, 2.711, -5.419], [-6.303, 5.448, -5.412], [0.004, 0.0, -5.465], [-1.575, 2.719, -5.436], [-3.147, 5.463, -5.399], [-7.862, -0.913, -4.76], [-1.57, 4.539, -4.753], [-4.717, -0.902, -4.757], [-6.296, 1.811, -4.754], [-7.873, 4.54, -4.749], [-3.141, 7.281, -4.75], [-3.142, 1.812, -4.745], [-4.723, 4.537, -4.75], [-7.864, -0.908, -2.798], [-1.573, 4.54, -2.798], [-4.718, -0.908, -2.798], [-6.291, 1.816, -2.798], [-7.864, 4.54, -2.798], [-3.145, 7.264, -2.798], [-3.145, 1.816, -2.798], [-4.718, 4.54, -2.798], [-6.291, 0.0, -2.226], [-7.864, 2.724, -2.226], [-3.145, 0.0, -2.226], [-4.718, 2.724, -2.226], [-6.291, 5.448, -2.226], [0.0, 0.0, -2.226], [-1.573, 2.724, -2.226], [-3.145, 5.448, -2.226], [-6.291, 0.0, -0.334], [-7.864, 2.724, -0.334], [-3.145, 0.0, -0.334], [-4.718, 2.724, -0.334], [-6.291, 5.448, -0.334], [0.0, 0.0, -0.334], [-1.573, 2.724, -0.334], [-3.145, 5.448, -0.334], [-7.864, -0.908, 0.334], [-1.573, 4.54, 0.334], [-4.718, -0.908, 0.334], [-6.291, 1.816, 0.334], [-7.864, 4.54, 0.334], [-3.145, 7.264, 0.334], [-3.145, 1.816, 0.334], [-4.718, 4.54, 0.334], [-7.864, -0.908, 2.3], [-1.573, 4.54, 2.3], [-4.718, -0.908, 2.3], [-6.291, 1.816, 2.3], [-7.864, 4.54, 2.3], [-3.145, 7.264, 2.3], [-3.145, 1.816, 2.3], [-4.718, 4.54, 2.3], [-6.291, 0.0, 2.872], [-7.864, 2.724, 2.872], [-3.145, 0.0, 2.872], [-4.718, 2.724, 2.872], [-6.291, 5.448, 2.872], [0.0, 0.0, 2.872], [-1.573, 2.724, 2.872], [-3.145, 5.448, 2.872], [-6.299, 0.001, 4.775], [-7.869, 2.723, 4.767], [-3.14, 0.011, 4.77], [-4.714, 2.72, 4.775], [-6.29, 5.448, 4.768], [-0.004, 0.003, 4.763], [-1.576, 2.723, 4.768], [-3.144, 5.443, 4.777], [-7.876, -0.911, 5.431], [-1.569, 4.53, 5.435], [-4.712, -0.901, 5.407], [-6.295, 1.824, 5.422], [-7.87, 4.542, 5.411], [-3.144, 7.265, 5.422], [-3.139, 1.824, 5.446], [-4.72, 4.535, 5.426], [-7.872, 4.546, 7.369], [-4.701, -0.893, 7.368], [-6.301, 1.83, 7.396], [-7.881, -0.919, 7.406], [-3.139, 7.258, 7.39], [-3.132, 1.831, 7.438], [-1.563, 4.519, 7.413], [-4.726, 4.53, 7.411], [-6.294, -0.003, 7.895], [-6.313, 5.465, 7.911], [-4.724, 2.708, 7.973], [-3.126, 0.007, 7.957], [-7.878, 2.748, 7.958], [-3.134, 5.44, 7.928], [-1.57, 8.159, 7.967], [-1.556, 2.723, 8.044], [-6.292, -0.018, 9.753], [-6.328, 5.494, 9.803], [-3.088, 0.02, 9.861], [-7.922, 2.785, 9.863], [-4.75, 2.68, 9.895], [-9.421, 5.394, 9.875], [-3.141, 5.429, 9.818], [-4.775, 4.574, 10.34], [-1.532, 2.71, 10.026], [-4.689, -0.829, 10.487], [-6.442, 1.72, 10.468], [-7.715, -1.008, 10.578], [-3.144, 7.232, 10.575], [-1.595, 4.613, 10.661], [-3.125, 1.782, 10.677], [-7.828, 4.572, 10.648], [-5.001, 2.734, 11.954], [-3.801, 4.808, 12.482], [-0.982, 2.901, 12.278], [-5.567, -1.715, 12.45], [-7.422, 2.273, 12.697], [-4.336, 0.43, 12.726], [-2.679, 6.882, 12.862], [-6.195, 4.389, 13.256], [-7.823, -1.941, 13.217], [-3.093, 2.565, 13.326], [-6.606, 0.185, 13.533], [-4.98, 6.541, 13.64], [-1.79, 4.735, 13.701], [-8.474, 4.082, 14.148], [-2.228, 0.44, 14.179], [-5.38, 2.228, 14.224], [-4.169, 4.328, 14.716], [-1.004, 2.535, 14.614], [-5.724, -2.04, 14.732], [-7.639, 1.931, 15.15], [-4.507, 0.098, 15.16], [-2.932, 6.458, 15.21], [-3.301, 2.199, 15.639], [-6.434, 4.024, 15.646], [-0.14, 0.392, 15.596], [-2.075, 4.312, 16.089], [-5.214, 6.137, 16.104], [-6.783, -0.219, 16.019], [-8.718, 3.698, 16.587], [-2.426, 0.069, 16.591], [-5.579, 1.872, 16.626], [-1.196, 2.184, 17.04], [-4.368, 4.002, 17.12], [-7.487, 5.802, 17.12], [-4.696, -0.246, 17.557], [-7.852, 1.564, 17.519], [-3.144, 6.11, 17.586], [-3.486, 1.862, 18.051], [-6.657, 3.642, 18.122], [-0.34, 0.041, 18.048], [-2.282, 3.986, 18.499], [-5.432, 5.772, 18.559], [-6.957, -0.558, 18.44], [-2.622, -0.267, 19.039], [-5.744, 1.53, 19.082], [-8.936, 3.37, 19.072], [-7.689, 5.419, 19.531], [-1.374, 1.871, 19.417], [-4.592, 3.659, 19.52], [-4.882, -0.638, 19.999], [-8.033, 1.25, 19.841], [-3.37, 5.777, 19.98]]}, "structure_relaxed_in_r2scan": {"lattice_angstrom": [[-1.573, 8.172, 0.0], [-7.864, -2.724, 0.0], [-1.689, -0.846, 35.336]], "species": ["Ni", "Ni", "Ni", "Ni", "Ni", "Ni", "V", "V", "V", "Ni", "Ni", "Ni", "Ni", "Ni", "Ni", "Ni", "Ni", "Ni", "V", "V", "V", "N", "N", "N", "N", "N", "N", "N", "N", "Ga", "Ga", "Ga", "Ga", "Ga", "Ga", "Ga", "Ga", "N", "N", "N", "N", "N", "N", "N", "N", "Al", "Al", "Al", "Al", "Al", "Al", "Al", "Al", "N", "N", "N", "N", "N", "N", "N", "N", "Ga", "Ga", "Ga", "Ga", "Ga", "Ga", "Ga", "Ga", "N", "N", "N", "N", "N", "N", "N", "N", "Al", "Al", "Al", "Al", "Al", "Al", "Al", "Al", "N", "N", "N", "N", "N", "N", "N", "N", "Ga", "Ga", "Ga", "Ga", "Ga", "Ga", "Ga", "Ga", "N", "N", "N", "N", "N", "N", "N", "N", "Al", "Al", "Al", "Al", "Al", "Al", "Al", "Al", "N", "N", "N", "N", "N", "N", "N", "N", "Ga", "Ga", "Ga", "Ga", "Ga", "Ga", "Ga", "Ga", "N", "N", "N", "N", "N", "N", "N", "N", "Al", "Al", "Al", "Al", "Al", "Al", "Al", "Al", "N", "N", "N", "N", "N", "N", "N", "Ga", "N", "Ga", "Ga", "Ga", "Ga", "Ga", "Ga", "Ga", "Ni", "Ni", "Ni", "Ni", "Ni", "Ni", "Ni", "Ni", "Ni", "Ni", "V", "V", "V", "Ni", "Ni", "Ni", "Ni", "Ni", "Ni", "Ni", "Ni", "Ni", "V", "V", "V", "Ni", "Ni", "Ni", "Ni", "Ni", "Ni", "Ni", "Ni", "Ni", "V", "V", "V", "Ni", "Ni", "Ni", "Ni", "Ni", "Ni", "Ni", "Ni", "Ni", "V", "V", "V", "Ni", "Ni", "Ni"], "cartesian_positions_angstrom": [[-2.004, 2.346, -14.883], [-6.783, -2.21, -14.801], [-5.2, 4.085, -14.65], [-5.456, -0.079, -14.51], [-8.658, 1.752, -14.474], [-3.972, 6.293, -14.331], [-1.213, 0.257, -13.878], [-7.513, 3.862, -13.9], [-4.153, 1.92, -13.845], [-7.784, -0.349, -13.539], [-3.011, 4.124, -13.457], [-6.31, 5.981, -13.347], [-6.551, 1.698, -13.173], [-1.883, 6.185, -13.026], [-3.349, -0.151, -12.568], [-2.039, 2.155, -12.479], [-8.822, 5.666, -12.418], [-5.088, 3.371, -12.283], [-5.915, -0.331, -12.229], [-4.243, 5.562, -12.085], [-8.556, 1.633, -12.073], [-1.564, 2.814, -10.626], [-3.154, 0.004, -10.597], [-9.372, 5.47, -10.563], [-4.784, 2.771, -10.467], [-6.195, 5.435, -10.556], [-7.978, 2.621, -10.468], [-3.253, 5.47, -10.442], [-6.236, -0.032, -10.418], [-3.187, 1.836, -9.987], [-7.811, 4.514, -9.987], [-3.11, 7.343, -9.939], [-7.898, -0.908, -9.906], [-6.316, 1.818, -9.868], [-4.628, -0.971, -9.808], [-1.716, 4.556, -9.716], [-4.781, 4.498, -9.682], [-3.151, 1.819, -7.956], [-7.854, 4.534, -7.948], [-3.143, 7.279, -7.937], [-7.881, -0.896, -7.924], [-6.301, 1.816, -7.891], [-4.71, -0.913, -7.869], [-1.61, 4.54, -7.826], [-4.726, 4.54, -7.781], [-9.427, 5.449, -7.359], [-6.302, 0.001, -7.332], [-3.136, 0.014, -7.334], [-7.863, 2.736, -7.322], [-1.592, 2.704, -7.312], [-4.718, 2.699, -7.302], [-6.319, 5.445, -7.287], [-3.166, 5.484, -7.272], [-6.297, -0.002, -5.435], [-7.868, 2.727, -5.429], [-3.144, 0.005, -5.437], [-4.718, 2.714, -5.415], [-6.304, 5.449, -5.406], [0.0, 0.001, -5.452], [-1.579, 2.719, -5.424], [-3.151, 5.462, -5.398], [-7.864, -0.912, -4.764], [-1.575, 4.54, -4.758], [-4.72, -0.902, -4.761], [-6.298, 1.812, -4.759], [-7.875, 4.54, -4.754], [-3.144, 7.279, -4.755], [-3.147, 1.812, -4.75], [-4.726, 4.538, -4.756], [-7.864, -0.908, -2.798], [-1.573, 4.54, -2.798], [-4.718, -0.908, -2.798], [-6.291, 1.816, -2.798], [-7.864, 4.54, -2.798], [-3.145, 7.264, -2.798], [-3.145, 1.816, -2.798], [-4.718, 4.54, -2.798], [-6.291, 0.0, -2.226], [-7.864, 2.724, -2.226], [-3.145, 0.0, -2.226], [-4.718, 2.724, -2.226], [-6.291, 5.448, -2.226], [0.0, 0.0, -2.226], [-1.573, 2.724, -2.226], [-3.145, 5.448, -2.226], [-6.291, 0.0, -0.334], [-7.864, 2.724, -0.334], [-3.145, 0.0, -0.334], [-4.718, 2.724, -0.334], [-6.291, 5.448, -0.334], [0.0, 0.0, -0.334], [-1.573, 2.724, -0.334], [-3.145, 5.448, -0.334], [-7.864, -0.908, 0.334], [-1.573, 4.54, 0.334], [-4.718, -0.908, 0.334], [-6.291, 1.816, 0.334], [-7.864, 4.54, 0.334], [-3.145, 7.264, 0.334], [-3.145, 1.816, 0.334], [-4.718, 4.54, 0.334], [-7.864, -0.908, 2.3], [-1.573, 4.54, 2.3], [-4.718, -0.908, 2.3], [-6.291, 1.816, 2.3], [-7.864, 4.54, 2.3], [-3.145, 7.264, 2.3], [-3.145, 1.816, 2.3], [-4.718, 4.54, 2.3], [-6.291, 0.0, 2.872], [-7.864, 2.724, 2.872], [-3.145, 0.0, 2.872], [-4.718, 2.724, 2.872], [-6.291, 5.448, 2.872], [0.0, 0.0, 2.872], [-1.573, 2.724, 2.872], [-3.145, 5.448, 2.872], [-6.297, -0.002, 4.769], [-7.866, 2.72, 4.762], [-3.137, 0.009, 4.765], [-4.712, 2.717, 4.768], [-6.287, 5.446, 4.762], [-0.002, 0.0, 4.758], [-1.573, 2.718, 4.763], [-3.141, 5.441, 4.771], [-7.874, -0.915, 5.437], [-1.566, 4.524, 5.435], [-4.709, -0.902, 5.411], [-6.291, 1.82, 5.424], [-7.868, 4.539, 5.413], [-3.141, 7.262, 5.426], [-3.137, 1.821, 5.452], [-4.718, 4.531, 5.427], [-7.869, 4.541, 7.362], [-4.699, -0.894, 7.362], [-6.296, 1.823, 7.385], [-7.875, -0.926, 7.402], [-3.136, 7.253, 7.385], [-3.13, 1.826, 7.432], [-1.56, 4.512, 7.401], [-4.724, 4.524, 7.396], [-6.292, -0.008, 7.913], [-6.309, 5.462, 7.914], [-4.724, 2.703, 7.988], [-3.122, 0.002, 7.973], [-7.874, 2.738, 7.959], [-3.132, 5.431, 7.931], [-1.565, 8.153, 7.986], [-1.551, 2.714, 8.058], [-6.286, -0.023, 9.764], [-6.316, 5.498, 9.792], [-3.073, 0.012, 9.866], [-7.915, 2.77, 9.847], [-4.753, 2.678, 9.896], [-9.405, 5.381, 9.886], [-3.135, 5.412, 9.808], [-4.776, 4.572, 10.363], [-1.524, 2.694, 10.018], [-4.677, -0.828, 10.517], [-6.446, 1.709, 10.51], [-7.7, -1.026, 10.634], [-3.133, 7.206, 10.594], [-1.587, 4.597, 10.654], [-3.119, 1.782, 10.686], [-7.801, 4.553, 10.639], [-4.98, 2.759, 11.963], [-3.786, 4.88, 12.473], [-0.923, 2.966, 12.294], [-5.58, -1.664, 12.466], [-7.398, 2.331, 12.72], [-4.328, 0.449, 12.731], [-2.677, 6.952, 12.881], [-6.183, 4.433, 13.246], [-7.818, -1.883, 13.227], [-3.067, 2.59, 13.309], [-6.597, 0.22, 13.546], [-4.983, 6.578, 13.634], [-1.776, 4.775, 13.683], [-8.46, 4.125, 14.135], [-2.228, 0.474, 14.202], [-5.366, 2.256, 14.223], [-4.173, 4.339, 14.704], [-1.015, 2.548, 14.631], [-5.726, -2.029, 14.75], [-7.631, 1.957, 15.155], [-4.511, 0.132, 15.182], [-2.934, 6.482, 15.205], [-3.3, 2.23, 15.639], [-6.428, 4.046, 15.653], [-0.143, 0.413, 15.603], [-2.08, 4.32, 16.078], [-5.223, 6.145, 16.106], [-6.797, -0.216, 16.036], [-8.732, 3.691, 16.572], [-2.445, 0.068, 16.603], [-5.592, 1.871, 16.622], [-1.208, 2.184, 17.056], [-4.379, 4.004, 17.112], [-7.505, 5.794, 17.134], [-4.716, -0.258, 17.553], [-7.863, 1.562, 17.521], [-3.15, 6.109, 17.559], [-3.507, 1.856, 18.048], [-6.671, 3.638, 18.106], [-0.357, 0.022, 18.055], [-2.299, 3.973, 18.488], [-5.45, 5.768, 18.538], [-6.98, -0.577, 18.449], [-2.651, -0.282, 19.038], [-5.771, 1.514, 19.077], [-8.943, 3.35, 19.063], [-7.717, 5.404, 19.537], [-1.398, 1.826, 19.41], [-4.618, 3.641, 19.49], [-4.91, -0.646, 20.015], [-8.06, 1.199, 19.853], [-3.387, 5.75, 19.934]]}}, {"contact_face": "(101)", "contact_strains_percent": [4.8, -5.5], "area_angstrom2": 68.5, "formula": "Al32Ga40N74Ni58V20", "electron_barrier_eV": 2.25, "hole_barrier_eV": 1.93, "interface_energy_J_per_m2": 2.13, "rough_electron_barrier_at_the_opposite_face_eV": 1.81, "k_mesh": [4, 4, 1], "largest_force_eV_per_angstrom": 0.104, "relaxation_settled": true, "thickest_mixed_layer_angstrom": 0.4, "contact_atoms": 78, "contact_atoms_over_3.6_angstrom_from_the_semiconductors": 46, "structure_from_the_learned_potential": {"lattice_angstrom": [[6.291, 0.0, 0.0], [0.0, 10.896, 0.0], [1.856, 2.37, 36.191]], "species": ["Ni", "Ni", "Ni", "Ni", "Ni", "Ni", "Ni", "Ni", "Ni", "Ni", "Ni", "Ni", "Ni", "Ni", "Ni", "V", "N", "V", "V", "V", "V", "Ni", "Ni", "Ni", "Ni", "N", "N", "N", "N", "N", "N", "N", "N", "Ga", "Ga", "Ga", "Ga", "Ga", "Ga", "Ga", "Ga", "N", "N", "N", "N", "N", "N", "N", "N", "Al", "Al", "Al", "Al", "Al", "Al", "Al", "Al", "N", "N", "N", "N", "N", "N", "N", "N", "Ga", "Ga", "Ga", "Ga", "Ga", "Ga", "Ga", "Ga", "N", "N", "N", "N", "N", "N", "N", "N", "Al", "Al", "Al", "Al", "Al", "Al", "Al", "Al", "N", "N", "N", "N", "N", "N", "N", "N", "Ga", "Ga", "Ga", "Ga", "Ga", "Ga", "Ga", "Ga", "N", "N", "N", "N", "N", "N", "N", "N", "Al", "Al", "Al", "Al", "Al", "Al", "Al", "Al", "N", "N", "N", "N", "N", "N", "N", "N", "Ga", "Ga", "Ga", "Ga", "Ga", "Ga", "Ga", "Ga", "N", "N", "N", "N", "N", "N", "N", "N", "Al", "Al", "Al", "Al", "Al", "Al", "Al", "Al", "N", "N", "N", "N", "N", "N", "N", "N", "Ga", "Ga", "Ga", "Ga", "Ga", "Ga", "Ga", "Ga", "Ni", "Ni", "Ni", "Ni", "N", "Ni", "Ni", "Ni", "Ni", "Ni", "V", "V", "V", "V", "V", "Ni", "Ni", "Ni", "Ni", "Ni", "Ni", "Ni", "Ni", "Ni", "Ni", "Ni", "Ni", "Ni", "Ni", "Ni", "V", "V", "V", "V", "V", "Ni", "Ni", "Ni", "Ni", "Ni", "Ni", "Ni", "Ni", "Ni", "Ni", "Ni", "Ni", "Ni", "Ni", "Ni", "V", "V", "V", "V", "V"], "cartesian_positions_angstrom": [[0.42, 1.562, -15.354], [2.866, 10.214, -15.326], [5.155, 8.049, -15.338], [1.435, 5.93, -15.277], [4.073, 3.711, -15.227], [3.726, 6.141, -14.558], [1.095, 8.372, -14.529], [2.758, 1.74, -14.458], [5.143, 10.299, -14.404], [0.0, 3.916, -14.351], [1.208, 10.772, -13.771], [5.934, 6.479, -13.716], [3.392, 8.539, -13.65], [2.304, 4.306, -13.628], [5.317, 1.682, -13.569], [1.914, 6.595, -12.985], [2.918, 1.763, -12.631], [3.379, 10.847, -12.494], [1.202, 2.522, -12.502], [5.283, 8.398, -12.457], [4.215, 3.153, -12.418], [4.01, 5.555, -12.311], [1.423, 8.796, -12.259], [0.255, 4.87, -12.205], [5.841, 10.665, -12.178], [4.803, 8.159, -10.606], [1.472, 2.694, -10.567], [3.147, 10.864, -10.554], [4.614, 2.777, -10.546], [3.208, 5.472, -10.532], [1.612, 8.184, -10.47], [0.05, 5.414, -10.428], [6.253, 0.018, -10.373], [3.197, 7.278, -9.905], [1.649, 4.531, -9.887], [3.068, 1.793, -9.887], [0.068, 7.235, -9.855], [6.184, 1.84, -9.847], [1.557, 10.001, -9.834], [4.702, 9.954, -9.818], [4.741, 4.576, -9.796], [3.166, 7.269, -7.928], [3.125, 1.808, -7.928], [1.603, 4.531, -7.916], [0.011, 7.261, -7.903], [6.261, 1.832, -7.903], [4.698, 9.972, -7.884], [1.571, 9.998, -7.886], [4.728, 4.538, -7.866], [1.588, 8.173, -7.324], [6.28, 0.003, -7.319], [0.024, 5.442, -7.317], [3.155, 5.457, -7.312], [1.56, 2.726, -7.319], [4.726, 8.157, -7.302], [3.134, 10.895, -7.3], [4.694, 2.724, -7.302], [-0.005, 0.002, -5.435], [3.143, 0.004, -5.424], [1.566, 2.722, -5.436], [0.008, 5.446, -5.432], [4.706, 2.722, -5.425], [3.146, 5.453, -5.429], [1.578, 8.172, -5.437], [4.722, 8.169, -5.424], [4.717, 9.988, -4.752], [1.568, 9.988, -4.756], [-0.007, 1.816, -4.754], [4.72, 4.544, -4.756], [3.137, 1.817, -4.747], [1.576, 4.539, -4.753], [0.007, 7.262, -4.754], [3.147, 7.266, -4.75], [4.718, 9.988, -2.798], [1.573, 9.988, -2.798], [0.0, 1.816, -2.798], [4.718, 4.54, -2.798], [3.145, 1.816, -2.798], [1.573, 4.54, -2.798], [0.0, 7.264, -2.798], [3.145, 7.264, -2.798], [0.0, 0.0, -2.226], [3.145, 0.0, -2.226], [1.573, 2.724, -2.226], [0.0, 5.448, -2.226], [4.718, 2.724, -2.226], [3.145, 5.448, -2.226], [1.573, 8.172, -2.226], [4.718, 8.172, -2.226], [0.0, 0.0, -0.334], [3.145, 0.0, -0.334], [1.573, 2.724, -0.334], [0.0, 5.448, -0.334], [4.718, 2.724, -0.334], [3.145, 5.448, -0.334], [1.573, 8.172, -0.334], [4.718, 8.172, -0.334], [4.718, 9.988, 0.334], [1.573, 9.988, 0.334], [0.0, 1.816, 0.334], [4.718, 4.54, 0.334], [3.145, 1.816, 0.334], [1.573, 4.54, 0.334], [0.0, 7.264, 0.334], [3.145, 7.264, 0.334], [4.718, 9.988, 2.3], [1.573, 9.988, 2.3], [0.0, 1.816, 2.3], [4.718, 4.54, 2.3], [3.145, 1.816, 2.3], [1.573, 4.54, 2.3], [0.0, 7.264, 2.3], [3.145, 7.264, 2.3], [0.0, 0.0, 2.872], [3.145, 0.0, 2.872], [1.573, 2.724, 2.872], [0.0, 5.448, 2.872], [4.718, 2.724, 2.872], [3.145, 5.448, 2.872], [1.573, 8.172, 2.872], [4.718, 8.172, 2.872], [0.0, -0.005, 4.766], [3.138, -0.005, 4.771], [1.575, 2.725, 4.763], [0.005, 5.45, 4.772], [4.718, 2.727, 4.77], [3.146, 5.458, 4.767], [1.57, 8.175, 4.772], [4.711, 8.17, 4.78], [4.717, 9.993, 5.428], [1.566, 9.985, 5.442], [0.006, 1.811, 5.411], [4.716, 4.549, 5.416], [3.143, 1.812, 5.417], [1.583, 4.54, 5.419], [0.001, 7.269, 5.428], [3.133, 7.267, 5.442], [0.014, 1.808, 7.369], [4.717, 9.993, 7.398], [1.599, 4.538, 7.387], [4.719, 4.554, 7.388], [3.146, 1.806, 7.384], [6.291, 7.266, 7.404], [1.557, 9.986, 7.425], [3.118, 7.268, 7.432], [4.735, 2.719, 7.888], [0.026, 5.439, 7.924], [1.573, 2.722, 7.945], [4.71, 8.177, 7.937], [3.139, 10.887, 7.961], [3.151, 5.45, 7.986], [6.28, 0.013, 7.99], [1.545, 8.186, 8.015], [4.759, 2.716, 9.758], [0.064, 5.407, 9.806], [4.703, 8.183, 9.816], [1.584, 2.715, 9.84], [3.15, 10.877, 9.869], [6.251, 0.028, 9.909], [3.17, 5.462, 9.941], [1.506, 8.212, 9.965], [3.218, 1.85, 10.412], [4.799, 4.484, 10.459], [3.142, 7.357, 10.534], [6.151, 7.161, 10.531], [4.715, 9.97, 10.551], [6.289, 1.831, 10.64], [1.588, 4.499, 10.648], [1.554, 10.099, 10.667], [3.451, 5.612, 12.154], [1.193, 8.02, 12.185], [6.129, 3.64, 12.364], [2.215, 1.287, 12.425], [4.497, 9.582, 12.487], [5.81, 6.135, 12.926], [4.556, 1.769, 12.937], [3.435, 7.968, 12.971], [2.108, 3.755, 13.051], [0.905, 10.344, 13.03], [3.232, 10.424, 13.582], [5.639, 8.505, 13.578], [1.781, 6.18, 13.704], [4.339, 4.054, 13.733], [0.525, 1.903, 13.808], [1.62, 8.586, 14.537], [4.074, 6.36, 14.574], [0.319, 4.347, 14.61], [2.87, 2.065, 14.615], [5.402, 10.885, 14.569], [0.048, 6.72, 15.34], [1.394, 0.13, 15.334], [2.607, 4.475, 15.394], [5.117, 2.354, 15.381], [3.883, 8.794, 15.36], [6.144, 9.106, 16.1], [2.341, 6.887, 16.144], [1.122, 2.575, 16.151], [3.658, 0.335, 16.127], [4.881, 4.732, 16.193], [4.604, 7.109, 16.947], [0.848, 4.99, 16.96], [5.932, 0.594, 16.896], [2.107, 9.303, 16.91], [3.397, 2.761, 16.959], [0.569, 7.364, 17.727], [3.126, 5.179, 17.769], [1.887, 0.818, 17.694], [4.353, 9.508, 17.718], [5.682, 3.004, 17.737], [0.32, 9.768, 18.493], [2.843, 7.587, 18.53], [1.684, 3.244, 18.522], [4.18, 1.041, 18.496], [5.411, 5.414, 18.581], [5.108, 7.805, 19.336], [1.394, 5.666, 19.364], [0.178, 1.291, 19.301], [2.574, 10.01, 19.3], [4.003, 3.474, 19.344], [3.637, 5.883, 20.205], [6.274, 3.633, 20.14], [4.806, 10.215, 20.122], [1.072, 8.022, 20.111], [2.425, 1.532, 20.089]]}, "structure_relaxed_in_r2scan": {"lattice_angstrom": [[6.291, 0.0, 0.0], [0.0, 10.896, 0.0], [1.834, 2.336, 36.19]], "species": ["Ni", "Ni", "Ni", "Ni", "Ni", "Ni", "Ni", "Ni", "Ni", "Ni", "Ni", "Ni", "Ni", "Ni", "Ni", "V", "N", "V", "V", "V", "V", "Ni", "Ni", "Ni", "Ni", "N", "N", "N", "N", "N", "N", "N", "N", "Ga", "Ga", "Ga", "Ga", "Ga", "Ga", "Ga", "Ga", "N", "N", "N", "N", "N", "N", "N", "N", "Al", "Al", "Al", "Al", "Al", "Al", "Al", "Al", "N", "N", "N", "N", "N", "N", "N", "N", "Ga", "Ga", "Ga", "Ga", "Ga", "Ga", "Ga", "Ga", "N", "N", "N", "N", "N", "N", "N", "N", "Al", "Al", "Al", "Al", "Al", "Al", "Al", "Al", "N", "N", "N", "N", "N", "N", "N", "N", "Ga", "Ga", "Ga", "Ga", "Ga", "Ga", "Ga", "Ga", "N", "N", "N", "N", "N", "N", "N", "N", "Al", "Al", "Al", "Al", "Al", "Al", "Al", "Al", "N", "N", "N", "N", "N", "N", "N", "N", "Ga", "Ga", "Ga", "Ga", "Ga", "Ga", "Ga", "Ga", "N", "N", "N", "N", "N", "N", "N", "N", "Al", "Al", "Al", "Al", "Al", "Al", "Al", "Al", "N", "N", "N", "N", "N", "N", "N", "N", "Ga", "Ga", "Ga", "Ga", "Ga", "Ga", "Ga", "Ga", "Ni", "Ni", "Ni", "Ni", "N", "Ni", "Ni", "Ni", "Ni", "Ni", "V", "V", "V", "V", "V", "Ni", "Ni", "Ni", "Ni", "Ni", "Ni", "Ni", "Ni", "Ni", "Ni", "Ni", "Ni", "Ni", "Ni", "Ni", "V", "V", "V", "V", "V", "Ni", "Ni", "Ni", "Ni", "Ni", "Ni", "Ni", "Ni", "Ni", "Ni", "Ni", "Ni", "Ni", "Ni", "Ni", "V", "V", "V", "V", "V"], "cartesian_positions_angstrom": [[0.443, 1.621, -15.377], [2.87, 10.217, -15.32], [5.189, 8.08, -15.336], [1.472, 5.958, -15.228], [4.102, 3.719, -15.201], [3.793, 6.155, -14.539], [1.148, 8.413, -14.533], [2.796, 1.763, -14.43], [5.136, 10.362, -14.426], [0.017, 3.992, -14.379], [1.194, 10.816, -13.804], [5.974, 6.61, -13.653], [3.438, 8.522, -13.656], [2.341, 4.307, -13.62], [5.4, 1.735, -13.558], [1.966, 6.612, -12.936], [2.892, 1.749, -12.576], [3.343, 10.836, -12.515], [1.207, 2.551, -12.498], [5.265, 8.441, -12.42], [4.222, 3.086, -12.419], [4.089, 5.489, -12.32], [1.458, 8.88, -12.278], [0.274, 4.882, -12.233], [5.86, 10.696, -12.194], [4.798, 8.161, -10.583], [1.468, 2.688, -10.541], [3.144, 10.858, -10.537], [4.592, 2.766, -10.526], [3.201, 5.488, -10.544], [1.603, 8.185, -10.485], [0.045, 5.403, -10.432], [6.241, 0.008, -10.36], [3.187, 7.287, -9.91], [1.649, 4.526, -9.903], [3.056, 1.779, -9.871], [0.067, 7.228, -9.873], [6.171, 1.833, -9.859], [1.548, 10.002, -9.844], [4.692, 9.96, -9.817], [4.73, 4.569, -9.818], [3.161, 7.267, -7.917], [3.122, 1.803, -7.903], [1.602, 4.53, -7.909], [0.008, 7.258, -7.899], [6.259, 1.829, -7.889], [4.695, 9.968, -7.862], [1.568, 9.992, -7.875], [4.723, 4.537, -7.866], [1.583, 8.171, -7.33], [6.277, 0.002, -7.326], [0.021, 5.439, -7.33], [3.152, 5.454, -7.321], [1.556, 2.725, -7.323], [4.724, 8.156, -7.308], [3.132, 10.89, -7.299], [4.693, 2.724, -7.308], [-0.005, 0.002, -5.427], [3.142, 0.002, -5.411], [1.565, 2.722, -5.427], [0.007, 5.445, -5.43], [4.706, 2.723, -5.417], [3.146, 5.452, -5.424], [1.577, 8.17, -5.43], [4.723, 8.166, -5.416], [4.717, 9.986, -4.759], [1.567, 9.986, -4.761], [-0.008, 1.816, -4.76], [4.72, 4.543, -4.763], [3.136, 1.816, -4.754], [1.576, 4.539, -4.761], [0.007, 7.26, -4.761], [3.146, 7.264, -4.757], [4.718, 9.988, -2.798], [1.573, 9.988, -2.798], [0.0, 1.816, -2.798], [4.718, 4.54, -2.798], [3.145, 1.816, -2.798], [1.573, 4.54, -2.798], [0.0, 7.264, -2.798], [3.145, 7.264, -2.798], [0.0, 0.0, -2.226], [3.145, 0.0, -2.226], [1.573, 2.724, -2.226], [0.0, 5.448, -2.226], [4.718, 2.724, -2.226], [3.145, 5.448, -2.226], [1.573, 8.172, -2.226], [4.718, 8.172, -2.226], [0.0, 0.0, -0.334], [3.145, 0.0, -0.334], [1.573, 2.724, -0.334], [0.0, 5.448, -0.334], [4.718, 2.724, -0.334], [3.145, 5.448, -0.334], [1.573, 8.172, -0.334], [4.718, 8.172, -0.334], [4.718, 9.988, 0.334], [1.573, 9.988, 0.334], [0.0, 1.816, 0.334], [4.718, 4.54, 0.334], [3.145, 1.816, 0.334], [1.573, 4.54, 0.334], [0.0, 7.264, 0.334], [3.145, 7.264, 0.334], [4.718, 9.988, 2.3], [1.573, 9.988, 2.3], [0.0, 1.816, 2.3], [4.718, 4.54, 2.3], [3.145, 1.816, 2.3], [1.573, 4.54, 2.3], [0.0, 7.264, 2.3], [3.145, 7.264, 2.3], [0.0, 0.0, 2.872], [3.145, 0.0, 2.872], [1.573, 2.724, 2.872], [0.0, 5.448, 2.872], [4.718, 2.724, 2.872], [3.145, 5.448, 2.872], [1.573, 8.172, 2.872], [4.718, 8.172, 2.872], [0.0, -0.002, 4.76], [3.14, -0.004, 4.764], [1.578, 2.728, 4.756], [0.008, 5.454, 4.764], [4.72, 2.729, 4.763], [3.147, 5.461, 4.758], [1.571, 8.18, 4.767], [4.713, 8.174, 4.771], [4.718, 9.994, 5.437], [1.567, 9.991, 5.45], [0.008, 1.813, 5.418], [4.717, 4.554, 5.419], [3.144, 1.812, 5.423], [1.586, 4.543, 5.425], [0.002, 7.272, 5.434], [3.136, 7.271, 5.448], [0.016, 1.816, 7.364], [4.716, 9.998, 7.395], [1.602, 4.541, 7.379], [4.721, 4.562, 7.372], [3.15, 1.809, 7.375], [6.29, 7.272, 7.394], [1.558, 9.997, 7.418], [3.123, 7.275, 7.417], [4.735, 2.731, 7.896], [0.027, 5.444, 7.934], [1.58, 2.725, 7.96], [4.711, 8.182, 7.961], [3.14, 10.895, 7.985], [3.154, 5.459, 8.002], [6.278, 0.021, 8.008], [1.549, 8.192, 8.022], [4.764, 2.741, 9.747], [0.075, 5.416, 9.8], [4.709, 8.19, 9.834], [1.602, 2.716, 9.841], [3.156, 10.885, 9.884], [6.247, 0.046, 9.914], [3.179, 5.48, 9.929], [1.516, 8.228, 9.936], [3.249, 1.868, 10.456], [4.809, 4.502, 10.5], [3.136, 7.369, 10.568], [6.177, 7.169, 10.546], [4.719, 9.974, 10.576], [6.293, 1.86, 10.657], [1.606, 4.504, 10.655], [1.546, 10.098, 10.672], [3.43, 5.607, 12.171], [1.179, 7.962, 12.238], [6.133, 3.657, 12.354], [2.165, 1.242, 12.39], [4.542, 9.633, 12.548], [5.827, 6.132, 12.947], [4.537, 1.799, 12.914], [3.42, 8.002, 12.998], [2.098, 3.757, 13.053], [0.921, 10.285, 13.04], [3.202, 10.43, 13.601], [5.655, 8.464, 13.617], [1.778, 6.158, 13.723], [4.341, 4.05, 13.718], [0.529, 1.897, 13.786], [1.615, 8.562, 14.577], [4.074, 6.349, 14.577], [0.311, 4.335, 14.626], [2.858, 2.033, 14.6], [5.381, 10.874, 14.543], [0.041, 6.706, 15.372], [1.368, 0.113, 15.332], [2.606, 4.454, 15.41], [5.109, 2.342, 15.362], [3.87, 8.772, 15.387], [6.134, 9.119, 16.106], [2.348, 6.863, 16.166], [1.117, 2.557, 16.14], [3.644, 0.311, 16.116], [4.877, 4.727, 16.207], [4.605, 7.095, 16.961], [0.85, 4.978, 16.961], [5.918, 0.598, 16.873], [2.1, 9.281, 16.924], [3.388, 2.736, 16.96], [0.568, 7.365, 17.735], [3.124, 5.163, 17.787], [1.871, 0.798, 17.692], [4.345, 9.483, 17.73], [5.669, 2.987, 17.733], [0.316, 9.784, 18.497], [2.854, 7.576, 18.55], [1.673, 3.246, 18.508], [4.179, 1.01, 18.495], [5.415, 5.405, 18.593], [5.12, 7.796, 19.357], [1.394, 5.68, 19.366], [0.166, 1.299, 19.304], [2.578, 9.999, 19.313], [3.998, 3.444, 19.344], [3.644, 5.88, 20.228], [6.272, 3.63, 20.149], [4.801, 10.186, 20.134], [1.078, 8.035, 20.105], [2.414, 1.534, 20.073]]}}, {"contact_face": "(101)", "contact_strains_percent": [-1.5, -5.9], "area_angstrom2": 51.4, "formula": "Al24Ga30N54Ni48V16", "electron_barrier_eV": 2.18, "hole_barrier_eV": 2.01, "interface_energy_J_per_m2": 1.97, "rough_electron_barrier_at_the_opposite_face_eV": 1.77, "k_mesh": [4, 4, 1], "largest_force_eV_per_angstrom": 0.088, "relaxation_settled": true, "thickest_mixed_layer_angstrom": 1.2, "contact_atoms": 64, "contact_atoms_over_3.6_angstrom_from_the_semiconductors": 41, "structure_from_the_learned_potential": {"lattice_angstrom": [[-6.291, 0.0, 0.0], [1.573, -8.172, 0.0], [-1.636, 1.385, 36.918]], "species": ["Ni", "Ni", "Ni", "Ni", "Ni", "Ni", "Ni", "Ni", "Ni", "Ni", "Ni", "Ni", "V", "N", "V", "V", "V", "Ni", "Ni", "Ni", "N", "N", "N", "N", "N", "Ga", "Ga", "Ga", "Ga", "Ga", "Ga", "N", "N", "N", "N", "N", "N", "Al", "Al", "Al", "Al", "Al", "Al", "N", "N", "N", "N", "N", "N", "Ga", "Ga", "Ga", "Ga", "Ga", "Ga", "N", "N", "N", "N", "N", "N", "Al", "Al", "Al", "Al", "Al", "Al", "N", "N", "N", "N", "N", "N", "Ga", "Ga", "Ga", "Ga", "Ga", "Ga", "N", "N", "N", "N", "N", "N", "Al", "Al", "Al", "Al", "Al", "Al", "N", "N", "N", "N", "N", "N", "Ga", "Ga", "Ga", "Ga", "Ga", "Ga", "N", "N", "N", "N", "N", "N", "Al", "Al", "Al", "Al", "Al", "Al", "N", "N", "N", "N", "N", "N", "Ga", "Ga", "Ga", "Ga", "Ga", "Ga", "Ni", "Ni", "Ni", "Ni", "Ni", "Ni", "Ni", "Ni", "Ni", "V", "V", "V", "V", "Ni", "Ni", "Ni", "Ni", "Ni", "Ni", "Ni", "Ni", "Ni", "Ni", "Ni", "Ni", "V", "V", "V", "V", "Ni", "Ni", "Ni", "Ni", "Ni", "Ni", "Ni", "Ni", "Ni", "Ni", "Ni", "Ni", "V", "V", "V", "V"], "cartesian_positions_angstrom": [[-4.072, 0.068, -15.648], [-0.052, -6.09, -15.458], [-3.884, -3.968, -15.177], [-1.408, -1.925, -14.883], [1.447, -8.007, -14.863], [-2.241, -5.914, -14.505], [0.024, -3.883, -14.28], [-3.595, -1.712, -13.992], [-0.743, -7.837, -13.902], [-4.582, -5.898, -13.759], [-2.287, -3.759, -13.44], [-5.904, -1.669, -13.318], [-3.08, -7.811, -13.264], [0.826, -4.621, -12.78], [-4.452, -3.199, -12.396], [-1.689, -1.931, -12.284], [-0.454, -5.829, -12.324], [1.009, -7.911, -12.284], [-2.76, -5.708, -12.155], [-1.42, -8.119, -11.589], [-4.671, -2.783, -10.558], [-1.533, -2.671, -10.529], [-0.089, -5.491, -10.454], [1.56, -8.142, -10.457], [-3.147, -5.449, -10.344], [-4.646, -0.859, -10.013], [0.007, -3.643, -9.886], [-4.74, -6.342, -9.832], [-3.08, -3.634, -9.814], [-1.605, -0.828, -9.799], [-1.624, -6.488, -9.787], [-4.709, -0.909, -7.975], [0.002, -3.631, -7.932], [-3.128, -3.619, -7.886], [-4.73, -6.348, -7.876], [-1.581, -0.906, -7.876], [-1.58, -6.382, -7.853], [-4.716, -2.71, -7.343], [-4.701, -8.17, -7.332], [-3.155, -5.447, -7.306], [-0.004, -5.449, -7.307], [-1.56, -2.724, -7.302], [-3.163, -0.019, -7.291], [-3.148, -5.443, -5.425], [-4.721, -2.72, -5.451], [-0.005, -5.444, -5.427], [-1.568, -2.724, -5.426], [-1.579, -8.18, -5.417], [0.005, -0.005, -5.443], [-4.72, -6.358, -4.759], [0.005, -3.631, -4.753], [-1.577, -6.355, -4.754], [-3.148, -3.627, -4.758], [-4.723, -0.913, -4.75], [-1.569, -0.906, -4.754], [-4.718, -6.356, -2.798], [0.0, -3.632, -2.798], [-1.573, -6.356, -2.798], [-3.145, -3.632, -2.798], [-4.718, -0.908, -2.798], [-1.573, -0.908, -2.798], [-3.145, -5.448, -2.226], [-4.718, -2.724, -2.226], [0.0, -5.448, -2.226], [-1.573, -2.724, -2.226], [-1.573, -8.172, -2.226], [0.0, 0.0, -2.226], [-3.145, -5.448, -0.334], [-4.718, -2.724, -0.334], [0.0, -5.448, -0.334], [-1.573, -2.724, -0.334], [-1.573, -8.172, -0.334], [0.0, 0.0, -0.334], [-4.718, -6.356, 0.334], [0.0, -3.632, 0.334], [-1.573, -6.356, 0.334], [-3.145, -3.632, 0.334], [-4.718, -0.908, 0.334], [-1.573, -0.908, 0.334], [-4.718, -6.356, 2.3], [0.0, -3.632, 2.3], [-1.573, -6.356, 2.3], [-3.145, -3.632, 2.3], [-4.718, -0.908, 2.3], [-1.573, -0.908, 2.3], [-3.145, -5.448, 2.872], [-4.718, -2.724, 2.872], [0.0, -5.448, 2.872], [-1.573, -2.724, 2.872], [-1.573, -8.172, 2.872], [0.0, 0.0, 2.872], [-3.148, -5.449, 4.77], [-4.723, -2.721, 4.771], [0.004, -5.449, 4.773], [-1.575, -2.718, 4.769], [-1.575, -8.176, 4.774], [-0.0, 0.001, 4.767], [-4.715, -6.364, 5.432], [-0.006, -3.629, 5.422], [-1.572, -6.358, 5.416], [-3.148, -3.629, 5.414], [-4.726, -0.906, 5.434], [-1.568, -0.901, 5.43], [-1.569, -6.361, 7.378], [-3.149, -3.627, 7.379], [-1.564, -0.894, 7.403], [-4.732, -0.91, 7.415], [-0.011, -3.628, 7.4], [-4.707, -6.375, 7.416], [-1.592, -2.704, 7.943], [0.003, -5.456, 7.926], [-3.13, -5.441, 7.933], [-4.718, -2.731, 7.946], [-0.003, -0.011, 8.025], [-3.148, -0.004, 7.945], [-1.628, -2.663, 9.842], [0.01, -5.455, 9.799], [-3.099, -5.428, 9.825], [-4.723, -2.74, 9.852], [-3.167, -0.02, 9.826], [-6.305, -0.025, 10.008], [-0.076, -3.571, 10.408], [-4.64, -6.29, 10.513], [-3.117, -3.633, 10.613], [-1.681, -0.912, 10.704], [-1.583, -6.417, 10.508], [-4.65, -0.971, 10.602], [0.013, -5.353, 11.921], [-4.802, -3.476, 12.386], [1.761, -8.086, 12.169], [-3.209, -1.633, 12.795], [-2.266, -5.231, 12.6], [-1.009, -3.219, 12.986], [-0.469, -7.561, 12.913], [-5.493, -1.597, 13.753], [-4.397, -5.784, 13.28], [-2.649, -7.647, 13.648], [-1.524, -1.36, 14.391], [-3.754, -3.575, 14.289], [-0.372, -5.405, 14.114], [-3.732, -1.372, 15.375], [1.393, -7.628, 14.601], [0.177, -3.409, 15.147], [-2.536, -5.538, 14.959], [-4.776, -5.421, 15.712], [-6.041, -1.255, 16.208], [-0.907, -7.443, 15.426], [-2.124, -3.263, 15.932], [-3.178, -7.391, 16.265], [-4.432, -3.21, 16.808], [-2.044, -1.129, 17.05], [-0.727, -5.246, 16.577], [-4.306, -1.009, 17.878], [-2.976, -5.185, 17.377], [-0.425, -3.105, 17.626], [0.877, -7.29, 17.094], [-1.376, -7.154, 17.916], [-2.694, -3.024, 18.445], [-4.977, -9.116, 18.721], [-5.212, -5.074, 18.182], [-3.672, -7.053, 18.759], [-5.001, -2.874, 19.282], [-0.956, -8.987, 19.535], [-1.194, -4.988, 19.032], [-3.256, -8.875, 20.389], [-3.478, -4.848, 19.866], [-0.994, -2.797, 20.132], [0.358, -6.924, 19.592], [-3.253, -2.674, 20.923], [-1.898, -6.862, 20.416], [0.592, -4.756, 20.725], [0.786, -8.794, 21.223]]}, "structure_relaxed_in_r2scan": {"lattice_angstrom": [[-6.291, 0.0, 0.0], [1.573, -8.172, 0.0], [-1.616, 1.355, 36.965]], "species": ["Ni", "Ni", "Ni", "Ni", "Ni", "Ni", "Ni", "Ni", "Ni", "Ni", "Ni", "Ni", "V", "N", "V", "V", "V", "Ni", "Ni", "Ni", "N", "N", "N", "N", "N", "Ga", "Ga", "Ga", "Ga", "Ga", "Ga", "N", "N", "N", "N", "N", "N", "Al", "Al", "Al", "Al", "Al", "Al", "N", "N", "N", "N", "N", "N", "Ga", "Ga", "Ga", "Ga", "Ga", "Ga", "N", "N", "N", "N", "N", "N", "Al", "Al", "Al", "Al", "Al", "Al", "N", "N", "N", "N", "N", "N", "Ga", "Ga", "Ga", "Ga", "Ga", "Ga", "N", "N", "N", "N", "N", "N", "Al", "Al", "Al", "Al", "Al", "Al", "N", "N", "N", "N", "N", "N", "Ga", "Ga", "Ga", "Ga", "Ga", "Ga", "N", "N", "N", "N", "N", "N", "Al", "Al", "Al", "Al", "Al", "Al", "N", "N", "N", "N", "N", "N", "Ga", "Ga", "Ga", "Ga", "Ga", "Ga", "Ni", "Ni", "Ni", "Ni", "Ni", "Ni", "Ni", "Ni", "Ni", "V", "V", "V", "V", "Ni", "Ni", "Ni", "Ni", "Ni", "Ni", "Ni", "Ni", "Ni", "Ni", "Ni", "Ni", "V", "V", "V", "V", "Ni", "Ni", "Ni", "Ni", "Ni", "Ni", "Ni", "Ni", "Ni", "Ni", "Ni", "Ni", "V", "V", "V", "V"], "cartesian_positions_angstrom": [[-4.056, 0.093, -15.668], [-0.027, -6.092, -15.469], [-3.884, -3.938, -15.188], [-1.417, -1.916, -14.901], [1.455, -7.995, -14.855], [-2.183, -5.887, -14.487], [-0.02, -3.9, -14.267], [-3.608, -1.696, -13.973], [-0.729, -7.835, -13.908], [-4.545, -5.845, -13.762], [-2.328, -3.726, -13.437], [-5.924, -1.668, -13.305], [-3.084, -7.807, -13.322], [0.813, -4.609, -12.776], [-4.467, -3.183, -12.382], [-1.675, -1.95, -12.271], [-0.456, -5.85, -12.376], [1.032, -7.891, -12.284], [-2.745, -5.725, -12.148], [-1.46, -8.125, -11.582], [-4.661, -2.772, -10.527], [-1.521, -2.665, -10.502], [-0.08, -5.486, -10.458], [1.554, -8.128, -10.448], [-3.136, -5.444, -10.335], [-4.665, -0.861, -10.004], [0.012, -3.65, -9.88], [-4.74, -6.327, -9.844], [-3.065, -3.631, -9.822], [-1.612, -0.82, -9.806], [-1.611, -6.478, -9.808], [-4.713, -0.91, -7.953], [0.003, -3.635, -7.911], [-3.128, -3.622, -7.873], [-4.728, -6.347, -7.866], [-1.586, -0.906, -7.869], [-1.575, -6.387, -7.848], [-4.715, -2.712, -7.341], [-4.706, -8.168, -7.339], [-3.15, -5.451, -7.317], [-0.004, -5.454, -7.31], [-1.56, -2.724, -7.307], [-3.164, -0.018, -7.293], [-3.146, -5.445, -5.421], [-4.719, -2.722, -5.438], [-0.004, -5.445, -5.417], [-1.566, -2.723, -5.419], [-1.578, -8.18, -5.407], [0.004, -0.003, -5.435], [-4.718, -6.357, -4.765], [0.005, -3.631, -4.758], [-1.576, -6.356, -4.759], [-3.146, -3.629, -4.764], [-4.724, -0.913, -4.756], [-1.568, -0.907, -4.759], [-4.718, -6.356, -2.798], [0.0, -3.632, -2.798], [-1.573, -6.356, -2.798], [-3.145, -3.632, -2.798], [-4.718, -0.908, -2.798], [-1.573, -0.908, -2.798], [-3.145, -5.448, -2.226], [-4.718, -2.724, -2.226], [0.0, -5.448, -2.226], [-1.573, -2.724, -2.226], [-1.573, -8.172, -2.226], [0.0, 0.0, -2.226], [-3.145, -5.448, -0.334], [-4.718, -2.724, -0.334], [0.0, -5.448, -0.334], [-1.573, -2.724, -0.334], [-1.573, -8.172, -0.334], [0.0, 0.0, -0.334], [-4.718, -6.356, 0.334], [0.0, -3.632, 0.334], [-1.573, -6.356, 0.334], [-3.145, -3.632, 0.334], [-4.718, -0.908, 0.334], [-1.573, -0.908, 0.334], [-4.718, -6.356, 2.3], [0.0, -3.632, 2.3], [-1.573, -6.356, 2.3], [-3.145, -3.632, 2.3], [-4.718, -0.908, 2.3], [-1.573, -0.908, 2.3], [-3.145, -5.448, 2.872], [-4.718, -2.724, 2.872], [0.0, -5.448, 2.872], [-1.573, -2.724, 2.872], [-1.573, -8.172, 2.872], [0.0, 0.0, 2.872], [-3.154, -5.449, 4.761], [-4.727, -2.719, 4.763], [-0.002, -5.448, 4.762], [-1.578, -2.719, 4.762], [-1.58, -8.176, 4.764], [-0.004, -0.0, 4.758], [-4.725, -6.366, 5.436], [-0.009, -3.631, 5.427], [-1.578, -6.358, 5.42], [-3.153, -3.63, 5.418], [-4.731, -0.904, 5.441], [-1.574, -0.9, 5.434], [-1.582, -6.36, 7.367], [-3.161, -3.632, 7.37], [-1.578, -0.893, 7.39], [-4.741, -0.908, 7.405], [-0.021, -3.631, 7.385], [-4.73, -6.376, 7.395], [-1.601, -2.704, 7.95], [-0.013, -5.457, 7.953], [-3.154, -5.453, 7.938], [-4.73, -2.731, 7.952], [-0.017, -0.007, 8.04], [-3.158, 0.003, 7.963], [-1.635, -2.662, 9.829], [-0.013, -5.454, 9.818], [-3.154, -5.462, 9.807], [-4.728, -2.738, 9.843], [-3.173, 0.004, 9.84], [-6.319, -0.022, 9.985], [-0.078, -3.565, 10.442], [-4.686, -6.313, 10.591], [-3.126, -3.658, 10.577], [-1.684, -0.904, 10.726], [-1.632, -6.388, 10.562], [-4.653, -0.966, 10.594], [-0.109, -5.325, 11.968], [-4.739, -3.51, 12.408], [1.803, -8.245, 12.223], [-3.136, -1.651, 12.816], [-2.433, -4.853, 12.644], [-0.861, -3.122, 12.97], [-0.385, -7.567, 12.947], [-5.399, -1.614, 13.82], [-4.408, -5.903, 13.194], [-2.574, -7.682, 13.675], [-1.452, -1.349, 14.444], [-3.796, -3.617, 14.368], [-0.403, -5.361, 14.111], [-3.669, -1.36, 15.409], [1.45, -7.646, 14.658], [0.179, -3.423, 15.192], [-2.54, -5.572, 14.944], [-4.803, -5.456, 15.707], [-5.985, -1.267, 16.258], [-0.85, -7.432, 15.443], [-2.11, -3.258, 15.935], [-3.131, -7.404, 16.308], [-4.407, -3.214, 16.839], [-1.994, -1.134, 17.079], [-0.74, -5.244, 16.607], [-4.253, -1.0, 17.936], [-2.974, -5.188, 17.382], [-0.408, -3.117, 17.652], [0.911, -7.318, 17.135], [-1.341, -7.16, 17.956], [-2.67, -3.036, 18.466], [-4.94, -9.127, 18.754], [-5.2, -5.088, 18.202], [-3.636, -7.052, 18.778], [-4.993, -2.877, 19.31], [-0.913, -9.003, 19.573], [-1.175, -5.003, 19.069], [-3.225, -8.882, 20.416], [-3.452, -4.839, 19.894], [-0.962, -2.809, 20.162], [0.398, -6.936, 19.641], [-3.229, -2.676, 20.933], [-1.86, -6.902, 20.429], [0.633, -4.766, 20.764], [0.809, -8.798, 21.287]]}}], "notes_on_the_results": {"notes": ["the search could add or remove atoms at the chemical potentials given, as if from a reservoir, and the interface energy includes what that gained; had the two crystals been their only source, with pure elements left over or the alloy's proportions shifted, the same cells would give 2.28 J/m², or less if those elements reacted in turn"]}, "run_times": ["structure search with the learned potential PET-MAD, 5 runs (172 to 225 atoms): 1,159 to 1,639 s each on 16 vCPUs (AMD EPYC).", "r²SCAN relaxation in our DFT code, 4 runs (172 to 225 atoms): 268 to 717 s each on 16 vCPUs (AMD EPYC).", "r²SCAN single point in our DFT code (225 atoms): 1,892 s on 60 vCPUs (Intel Xeon).", "r²SCAN single point in our DFT code, 2 runs (172 to 217 atoms): 264 to 314 s each on 16 vCPUs (AMD EPYC, Intel Xeon).", "r²SCAN single point in our DFT code (224 atoms): 223 s on 60 vCPUs (Intel Xeon)."]}